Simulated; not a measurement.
{"formula": "Ca3Ta2O8", "space_group": "C2/c", "property": "lattice thermal conductivity", "of": {"temperature_K": 300}, "method": {"name": "the phonons' Boltzmann equation with three-phonon, four-phonon and isotope scattering, and wave-like tunnelling between branches, on forces from r²SCAN", "program": "The DFT code, phono3py 4.13 and FourPhonon 1.3, with our own scripts for the force constants", "known_error": "In our test of r²SCAN near 300 K on 7 crystals with such strongly damped phonons, it was typically a factor of 1.4 from the measured value, and mostly too low."}, "notes": ["The crystal is taken as perfectly ordered, and any mixing of its elements on one kind of site, as in a solid solution, would usually lower the conductivity, and greatly if their masses differ widely.", "The conductivity is a mean over directions, for the perfect lattice as it is at 0 K, whether or not that survives to this temperature.", "The force constants were fitted to the forces in 70 randomly displaced supercells, with Born charges found by perturbation theory with r²SCAN.", "The strongest bonds set the cubic forces' share, which says little of a loosely held atom.", "The carriers' medians are weighted by the heat that each mode carries, and that of the free path needn't be the product of the other two. These medians follow whichever modes still carry the heat, so more scattering can raise them.", "Branches are counted from the lowest at each wavevector.", "The phonons' mesh has 250 wavevectors, and a listed mode's share of the heat is that of all its equivalent wavevectors together. The modes nearest Γ also stand for the longer waves that the mesh misses, so their shares, and those of the lowest frequencies, depend on the mesh. The four-phonon rates are sampled at random, so the lifetime and share of a mode that is scattered mostly that way can be far off.", "Tunnelling between branches is in the conductivity, and is left out of the shares of the heat and of the medians.", "The grains' walls are taken to scatter every phonon. The values by axis within one grain have the bulk crystal's tunnelling.", "An element's sites are numbered in the order in which the structure lists them.", "Wavevectors q are in the reciprocal axes of the conventional cell.", "The values leave out spin–orbit coupling.", "The remaining notes are on the crystal's structure and ground state.", "In a wide-gap oxide of Ti, V, Nb, Ta, Mo or W, the gap in r²SCAN is typically 0 to 15% below the measured edge of absorption, by our tests."], "caution": "Some of these results are doubtful; see the notes after them.", "values": {"conductivity_W_per_m_K": 1.9, "conductivity_by_axis_W_per_m_K": {"a": 2.1, "b": 1.8, "c": 2.1}, "principal_conductivities_W_per_m_K": [1.8, 1.8, 2.2], "isotopically_pure_conductivity_W_per_m_K": 1.9, "conductivity_in_100_nm_grains_W_per_m_K": 1.7, "conductivity_by_axis_within_one_100_nm_grain_W_per_m_K": {"a": 1.9, "b": 1.5, "c": 1.8}, "frequency_below_which_heat_is_carried_in_100_nm_grains_cm-1": {"50%": 57, "90%": 375}, "percent_of_heat_by_the_lowest_three_branches_in_100_nm_grains": 59, "lattice_thermal_diffusivity_mm2_per_s": 0.85, "isochoric_heat_capacity_MJ_per_m3_K": 2.28, "heat_carriers": {"median_free_path_nm": 15, "median_speed_km_per_s": 2.7, "median_lifetime_ps": 4.9, "percent_of_heat_capacity_that_carries_half_the_heat": 0.5}, "frequency_below_which_heat_is_carried_cm-1": {"50%": 50, "90%": 314}, "percent_of_heat_by_frequency_cm-1": {"0 to 50": 55, "50 to 100": 20, "100 to 150": 3, "150 to 200": 5, "200 to 250": 4, "250 to 300": 3, "300 to 350": 2, "350 to 400": 1, "400 to 450": 1, "450 to 500": 2, "over 500": 4}, "percent_of_heat_by_branch": {"1": 18, "2": 30, "3": 19, "4": 3, "5": 1, "6": 1, "7 to 78": 27}, "modes_that_carry_the_most_heat": [{"branch": 3, "at": "q = (1/5, 0, −1/5)", "equivalent_wavevectors": 2, "frequency_cm-1": 50, "speed_km_per_s": 5.7, "lifetime_ps": 12, "percent_of_heat": 4.7}, {"branch": 3, "at": "q = (0, 1/5, 0)", "equivalent_wavevectors": 2, "frequency_cm-1": 44, "speed_km_per_s": 5.5, "lifetime_ps": 9.7, "percent_of_heat": 3.8}, {"branch": 2, "at": "q = (0, 1/5, 0)", "equivalent_wavevectors": 2, "frequency_cm-1": 24, "speed_km_per_s": 3.0, "lifetime_ps": 31, "percent_of_heat": 3.8}, {"branch": 1, "at": "q = (1/5, 0, 0)", "equivalent_wavevectors": 2, "frequency_cm-1": 21, "speed_km_per_s": 2.9, "lifetime_ps": 35, "percent_of_heat": 3.3}, {"branch": 2, "at": "q = (0, 0, 1/5)", "equivalent_wavevectors": 2, "frequency_cm-1": 27, "speed_km_per_s": 3.5, "lifetime_ps": 21, "percent_of_heat": 3.2}, {"branch": 2, "at": "q = (1/5, 0, 0)", "equivalent_wavevectors": 2, "frequency_cm-1": 21, "speed_km_per_s": 4.1, "lifetime_ps": 16, "percent_of_heat": 3.1}, {"branch": 2, "at": "q = (1/5, 1/5, −1/5)", "equivalent_wavevectors": 4, "frequency_cm-1": 39, "speed_km_per_s": 3.2, "lifetime_ps": 11, "percent_of_heat": 2.5}, {"branch": 2, "at": "q = (1/5, 1/5, 0)", "equivalent_wavevectors": 4, "frequency_cm-1": 31, "speed_km_per_s": 3.2, "lifetime_ps": 11, "percent_of_heat": 2.4}], "heat_capacity_weighted_anharmonic_linewidth_percent_of_frequency": 5.1, "cubic_forces_at_classical_thermal_displacements_percent_of_harmonic": 15, "four_phonon_percent_of_heat_carrying_phonons_scattering": 15, "tunnelling_percent_of_conductivity": 32}, "structure": {"cell": {"a": 9.974, "b": 8.774, "c": 9.088, "beta": 113.41}, "sites": [["Ca", "4e", 0, 0.2223, 0.25], ["Ca", "8f", 0.1695, 0.0663, 0.0018], ["Ta", "8f", 0.0764, 0.3576, 0.6214], ["O", "8f", 0.023, 0.4199, 0.1122], ["O", "8f", 0.0602, 0.1583, 0.5293], ["O", "8f", 0.1228, 0.3117, 0.8566], ["O", "8f", 0.2227, 0.0955, 0.3169]], "relaxed_in": "r²SCAN", "starting_structure": "a calculated one from the Alexandria database"}, "ground_state": {"method": "r²SCAN", "program": "dft", "energy_above_hull_meV_per_atom": 58, "magnetic_order": "none"}, "notes_on_the_results": {"notes": ["The direction of the lowest principal value lies along b.", "The conductivity would be 15% higher without four-phonon scattering, and unchanged in the relaxation-time approximation.", "Our own correction for the longest sound waves, which phono3py's mesh samples poorly, gives 13% of the conductivity.", "Tunnelling isn't calculated again for the mean values without four-phonon scattering, with one isotope of each element and in grains, but is held at 0.62 W/(m K).", "By the fitted force constants, the lowest optical mode at Γ is 72 cm⁻¹, with 50% of its kinetic energy on O (35% on O1), 28% on Ca (19% on Ca2) and 22% on Ta; and the lowest mode of the waves that double the cell, at the zone-boundary point q = (1, 0, 0), is 37 cm⁻¹, with 49% of its kinetic energy on O (20% on O4 and 18% on O1), 27% on Ta and 24% on Ca (22% on Ca2). Under 40 cm⁻¹ the fit can be off by tens of cm⁻¹, and can hide a weak instability.", "At 300 K its phonons are strongly damped. Heat then also shifts their frequencies, which is left out, and can change the value by a third or more.", "A separate calculation of its harmonic spectrum, by frozen waves, found no imaginary mode at its own wavevectors.", "The remaining notes are on the crystal's structure and ground state.", "Another structure of this formula, one from the Materials Project in space group I4_1/a, lies 33 meV per atom below the crystal."]}, "run_times": {"this_property": ["Drawing of randomly displaced supercells: 3 s on 4 vCPUs (Intel Xeon).", "r²SCAN single point, 74 runs: from 9 s (130 atoms, 1 k-point) to 53 s (130 atoms, 6 k-points) on 16 vCPUs (AMD EPYC), summing to 26 min.", "r²SCAN DFPT permittivity and Born charges with their ground state (26 atoms, 32 k-points, further k-points of its own for the field's response): 20 s on 16 vCPUs (AMD EPYC).", "phono3py and FourPhonon, phonon Boltzmann transport with three-phonon scattering and randomly sampled four-phonon processes, after a fit of force constants to given forces (26 atoms, 250 three-phonon q-points): 6.7 min on 16 vCPUs (AMD EPYC).", "Together these used 8.7 vCPU-hours."]}}